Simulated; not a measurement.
{"formula": "Li2EuSiO4", "space_group": "I-42m", "property": "Bader charges", "method": {"name": "r²SCAN, with Bader's analysis of the density", "program": "our DFT code", "known_error": "In our tests on over 100 crystals, our DFT code's and VASP's mean charges of an element differed by 0.01 e in the median, and by about 0.3 e at most, in perchlorates, where our DFT code's match a calculation with all the electrons."}, "notes": ["A Bader charge is not an oxidation state: in a salt it's usually smaller, and in an alloy it also counts how the atoms share the space.", "Our own script averages the atoms' charges, and gives any maximum of the density on a bond between two like atoms of a non-metal or metalloid to those atoms.", "The remaining notes are on the crystal's structure and ground state.", "r²SCAN can make the volume of a compound of divalent Eu 5% too small.", "r²SCAN puts europium's filled 4f states too high, so the real gap may be much wider than r²SCAN's.", "r²SCAN can choose the wrong magnetic order, or give one to a crystal that really has none."], "structure": {"cell": {"a": 5.148, "c": 6.671}, "sites": [["Li", "4d", 0, 0.5, 0.25], ["Eu", "2a", 0, 0, 0], ["Si", "2b", 0, 0, 0.5], ["O", "8i", 0.1837, 0.1837, 0.3569]], "relaxed_in": "r²SCAN", "starting_structure": "a calculated one from the Open Quantum Materials Database"}, "values": {"mean_charges_e": {"Li": 0.89, "Eu": 1.57, "Si": 3.29, "O": -1.66}, "mean_basin_volumes_Å3": {"Li": 3.1, "Eu": 17.7, "Si": 2.8, "O": 15.4}}, "ground_state": {"method": "r²SCAN", "program": "our DFT code", "energy_above_hull_meV_per_atom": 5, "magnetic_order": "ferromagnetic"}, "notes_on_the_results": {"notes": ["The remaining notes are on the crystal's structure and ground state.", "The crystal lies 5 meV per atom above another structure of this formula, one from the Materials Project in space group P3_121."]}, "run_times": {"this_property": ["Our DFT code, r²SCAN single point with Bader charges (8 atoms, 8×8×8 k-mesh, spin-polarised): 59 s on 4 vCPUs (Intel Xeon)."]}}